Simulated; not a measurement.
{"formula": "La5Ir2In2", "space_group": "Cmce", "property": "orbital make-up of the electronic states", "method": {"name": "r²SCAN, with Löwdin's projections of the states", "program": "our DFT code", "known_error": "In our tests on 61 crystals, our DFT code and VASP agreed within 0.05 eV on a centre and 1 point on a share nine times in ten, but another choice of orbitals often changes a share by 10 to 60% of itself, and typically moves a centre by 0.1 eV, or by 0.3 for an early metal's d and 0.7 for a metal's p."}, "notes": ["Our DFT code projects the states on free atoms' orbitals, made orthogonal by Löwdin's method, and our own script averages over energy, so counts and shares are approximate.", "A shell's centre is the mean energy of the middle 80% of its filled states, over all its element's atoms, and its marks are the means around their 10% and 90% points. Its count includes its share of the bonds, so a formally empty shell has one too.", "Energies are from the Fermi level, and states are counted down to −12 eV, or −17 for La 5d, In 5s and In 5p. A shell may have gaps between its marks, so its centre is a mean and needn't be a level. Weight in a distant band can pull a mark far out, and the centre too.", "Densities of states are of both spins, and are converged to about 5%, except beside narrow peaks and in dips. Those at the Fermi level are averaged over about 0.1 eV, so beside a steep edge they take in its tail.", "The rest of the states lies in shells that aren't named, such as most elements' outer s, or in no orbital, as between the atoms. Most metals' empty p shells aren't projected on, so their neighbours' counts and shares take in part of that weight.", "The d shell of La is wide enough to take in part of the neighbours' states, so its weight in the filled states and at the Fermi level can be too high.", "The f shell of La is empty in the free atom, so its count is mixed in from other states, and its weight in the filled states and at the Fermi level depends much on the projection.", "These states are calculated without spin–orbit coupling, which would split In 5p and Ir 5d."], "values": {"filled_shells": {"La 5d": {"electrons_per_atom": 2.1, "centre_eV": -1.99, "lower_mark_eV": -4.4, "upper_mark_eV": -0.3}, "La 4f": {"electrons_per_atom": 0.2, "centre_eV": -1.7, "lower_mark_eV": -3.4, "upper_mark_eV": -0.2}, "Ir 5d": {"electrons_per_atom": 8.0, "centre_eV": -2.59, "lower_mark_eV": -3.4, "upper_mark_eV": -1.5}, "In 5s": {"electrons_per_atom": 1.3, "centre_eV": -5.22, "lower_mark_eV": -5.9, "upper_mark_eV": -3.3}, "In 5p": {"electrons_per_atom": 2.0, "centre_eV": -1.16, "lower_mark_eV": -3.1, "upper_mark_eV": -0.3}}, "states_at_the_fermi_level_per_eV_per_atom": 0.74, "mean_states_per_eV_per_atom_in_ranges_from_the_fermi_level": {"−1.5 to 0 eV": 0.78, "−0.3 to 0 eV": 0.72, "0 to 0.3 eV": 0.78, "0 to 1.5 eV": 0.95}, "shares_at_the_fermi_level_percent": {"La 5d": 54, "In 5p": 19, "Ir 5d": 7, "La 4f": 7, "In 5s": 1, "the rest": 11}, "states_at_the_fermi_level_per_eV_per_atom_of_its_element": {"La 5d": 0.73, "La 4f": 0.091, "Ir 5d": 0.23, "In 5s": 0.048, "In 5p": 0.64}}, "structure": {"cell": {"a": 16.448, "b": 7.294, "c": 8.887}, "sites": [["La", "4a", 0, 0, 0], ["La", "16g", 0.1184, 0.1533, 0.3214], ["Ir", "8f", 0, 0.1367, 0.6185], ["In", "8d", 0.2141, 0, 0]], "relaxed_in": "r²SCAN", "starting_structure": "a calculated one from the Alexandria database"}, "ground_state": {"method": "r²SCAN", "program": "our DFT code", "energy_above_hull_meV_per_atom": 70, "magnetic_order": "none"}, "notes_on_the_results": {"notes": ["Within 1.5 eV of the Fermi level the density of states, per eV and atom and averaged over about 0.1 eV, is highest (1.14) at +1.35 eV. Within 1.5 eV of the Fermi level it is lowest (0.68) at −1.05 eV."]}, "run_times": {"this_property": ["Our DFT code, r²SCAN single point with density of states (18 atoms, 144 k-points, 800-point k-mesh for the density of states): 88 s on 16 vCPUs (AMD EPYC)."]}}